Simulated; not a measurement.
{"formula": "Rb3VTeSe3", "space_group": "R3m", "property": "band gap", "method": {"name": "HSE06, without phonons or spin–orbit coupling, but for the values that name the coupling", "program": "dft", "known_error": "We have no test on such crystals, and in our tests on other compounds of early transition metals HSE06 was usually wider than the measured gap, mostly an edge of absorption, by 0.4 to 1.0 eV."}, "notes": ["The change that spin–orbit coupling makes to the gap is from HSE06 made self-consistent with it.", "Coordinates of k are in the reciprocal axes of the conventional cell."], "values": {"band_gap_eV": 2.06, "gap_type": "direct", "valence_top_at": "zone-boundary point k = (0, 1, 0.5)", "conduction_bottom_at": "zone-boundary point k = (0, 1, 0.5)", "least_direct_gap_eV": 2.06, "band_gap_with_spin_orbit_eV": 1.93, "least_direct_gap_with_spin_orbit_eV": 1.93}, "structure": {"cell": {"a": 10.899, "c": 8.166}, "sites": [["Rb", "9b", 0.1453, 0.8547, 0], ["V", "3a", 0, 0, 0.6175], ["Te", "3a", 0, 0, 0.3028], ["Se", "9b", 0.2203, 0.7797, 0.3783]], "relaxed_in": "r²SCAN+rVV10", "starting_structure": "a calculated one from the Open Quantum Materials Database"}, "ground_state": {"method": "r²SCAN+rVV10", "program": "dft", "energy_above_hull_meV_per_atom": 52, "band_gap_eV": 1.38, "band_gap_with_spin_orbit_eV": 1.31, "magnetic_order": "none"}, "run_times": {"this_property": ["HSE06 single point (8 atoms, 4×4×4 k-mesh): 19 s on 16 vCPUs (Intel Xeon).", "HSE06 single point with band energies (8 atoms, 3×3×3 k-mesh, bands at 1 k-point): 9 s on 16 vCPUs (Intel Xeon).", "HSE06+SOC single point with band energies (8 atoms, 3×3×3 k-mesh, bands at 1 k-point): 98 s on 16 vCPUs (Intel Xeon).", "Together these used 34 vCPU-minutes."]}}